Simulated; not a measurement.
{"formula": "CaRhIn4", "space_group": "Pmma", "property": "surface energy and work function", "of": {"face": "(1 0 0)", "termination": "half a plane of In, with In at 0.57 Å and CaRhIn at 2.17 Å beneath it as cut"}, "method": {"name": "r²SCAN on a slab", "program": "dft", "known_error": "In our r²SCAN tests, work functions were 0.2 eV too low on average and up to 0.7 (37 faces of 16 crystals), and five elements' mean surface energies within 21% of measurement; compounds' are untested."}, "notes": ["The surface stress is rough: in our test on one face of a metal, it went from 0.8 to 1.9 N/m with the mesh and the thickness.", "The cut leaves half of one plane on each side, and a face that ends in a whole plane can have very different values.", "The cut breaks 22.0 In–In (3.01 to 3.31 Å), 15.7 Ca–In (3.53 to 3.69 Å) and 3.1 Rh–In (2.60 Å) bonds per nm², for the two new faces together.", "The slab is bare and stoichiometric. A learned potential (PET-OMat) chose its cut and starting positions, from which r²SCAN relaxed it. A reconstruction may have been missed, and no other thickness was tried."], "values": {"surface_energy_J_per_m2": 1.02, "work_function_eV": 4.15, "tensile_surface_stress_averaged_over_directions_N_per_m": 0.3, "outer_atoms_move_out_from_slab_middle_A": {"In": 0.21}}, "structure": {"cell": {"a": 8.681, "b": 4.263, "c": 7.468}, "sites": [["Ca", "2e", 0.25, 0, 0.3992], ["Rh", "2e", 0.25, 0, 0.8073], ["In", "2a", 0, 0, 0], ["In", "2f", 0.25, 0.5, 0.0655], ["In", "4j", 0.0654, 0.5, 0.6863]], "relaxed_in": "r²SCAN", "starting_structure": "a calculated one from the Materials Project", "slab": {"atoms": 48, "thickness_A": 17.4, "surface_cell": {"a": 4.26, "b": 14.94, "gamma": 90.0}}}, "ground_state": {"method": "r²SCAN", "program": "dft", "energy_above_hull_meV_per_atom": 0, "magnetic_order": "none"}, "notes_on_the_results": {"notes": ["Another cut of this face gives 1.03 J/m², as the mean of its two sides."]}, "run_times": {"this_property": ["The learned potential PET-OMat, first guess at the structure, which DFT may not use (12 atoms): 9 s on 4 vCPUs (AMD EPYC).", "The learned potential PET-OMat, screening and relaxations of candidate slabs, 4 runs (at most 112 atoms): from 49 s (1 face) to 3.0 min (13 faces) on 16 vCPUs, summing to 5.7 min.", "r²SCAN relaxation in a fixed cell, 5 runs (cell with vacuum): from 34 s (24 atoms, 45 k-points, 5 steps) to 2.0 min (48 atoms, 20 k-points, 6 steps) on 16 vCPUs (AMD EPYC), summing to 7.3 min.", "r²SCAN single point, 10 runs: from 18 s (12 atoms, 819 k-points) to 1.8 min (48 atoms, 52 k-points, cell with vacuum) on 16 vCPUs (AMD EPYC), summing to 9.5 min.", "Together these used 6.0 vCPU-hours.", "These runs were for 5 cuts of its faces together."]}}